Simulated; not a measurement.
{"formula": "TaRu", "space_group": "P4/mmm", "property": "optical response and colour of a metal", "method": {"name": "r²SCAN", "program": "dft", "known_error": "In our tests on 21 metals, its reflectance near 633 nm missed the measured one by 4 percentage points in the median, but by 19 to 28 in copper, TiN and AuAl₂, and in an earlier test by 38 in VN."}, "notes": ["The spectrum is that of independent particles, without local fields or spin–orbit coupling. The free electrons' damping isn't calculated, but taken as 0.1 eV. The transitions between bands are smeared by 0.1 eV, and their lifetimes, which would smooth peaks and dips, are left out.", "A reflectance is a flat surface's at normal incidence, and the colour is that of its mirror reflection in daylight. They and ε are means over polarisations. The film is free-standing and has that mean ε, and the sunlight is AM1.5G. The sphere is far smaller than the wavelength, and a value for a range is a mean over photon energy. The dip is the lowest clear local minimum from 390 to 750 nm, and its place is only rough.", "The lowest plasmon is taken as the first energy at which ε₁ rises through zero with an ε₂ under 2, or under 5 if that zero is sharp. The strongest peak of energy loss can lie far higher. Over 8 eV ε₁ often grazes zero, so the plasmon can be many eV wide, and another zero could have counted. Its energy hasn't been tested against measurement.", "The remaining notes are on the crystal's structure and ground state.", "A real form can lie above another if it is made at high pressure or temperature. DFT can also misrank two forms, as r²SCAN puts rutile above anatase, and hcp Co above bcc."], "caution": "The crystal's structure or ground state is in some doubt; see the notes after the results.", "structure": {"cell": {"a": 3.044, "c": 3.393}, "sites": [["Ta", "1a", 0, 0, 0], ["Ru", "1d", 0.5, 0.5, 0.5]], "relaxed_in": "r²SCAN", "starting_structure": "a measured one from the Crystallography Open Database"}, "values": {"unscreened_plasma_energy_of_free_electrons_eV": 6.95, "least_unscreened_plasma_energy_over_polarisations_eV": 6.74, "polarisation_of_plasmon_and_onset": "none, as they are those of the mean ε", "lowest_plasmon_eV": 16.28, "interband_onset_eV": null, "reflectance_percent": {"450 nm": 57, "550 nm": 49, "633 nm": 49, "650 nm": 49}, "permittivity_at_633_nm": {"ε1": 6.9, "ε2": 20}, "dip_in_reflectance": {"wavelength_nm": 600, "reflectance_percent": 49}, "interband_ε2": {"0.5 eV": 17, "0.75 eV": 15, "1 eV": 18, "1.25 eV": 20, "1.5 eV": 19, "2 eV": 20, "3 eV": 26, "5 eV": 16}, "colour_CIELAB": {"L*": 76, "a*": 2, "b*": -6, "C*": 6}, "sunlight_absorbed_by_an_opaque_piece_percent": 40, "daylight_through_a_10_nm_film_percent": 20, "width_of_hyperbolic_range_eV": 0.0, "absorption_of_a_small_sphere_in_water_um2_per_um3": {"400 to 700 nm": 8.5, "700 to 1350 nm": 6.2}, "mean_interband_ε2_from_800_to_2500_nm": 17}, "ground_state": {"method": "r²SCAN", "program": "dft", "energy_above_hull_meV_per_atom": 76, "magnetic_order": "none"}, "notes_on_the_results": {"notes": ["The free electrons' plasma energy is 6.95 eV (6.7 across c and 7.3 along c). The mean ε₁ first rises through zero at 1.45 eV, but with an ε₂ of 21 that is too damped to count as a plasmon. The lowest zero that is sharp, or has little loss, is the plasmon at 16.28 eV.", "Up to 8 eV, the mean ε₂ of the transitions between bands has a local peak of 29 at 2.8 eV. It is already over 1 at 0.3 eV, the lowest energy that is looked at, so no onset is given. A clear window, in which it stays under 1 just above the plasmon, is looked for only where the plasmon lies under 5 eV.", "At 633 nm, by axis, ε is 6.7 + 25i across c and 7.4 + 12i along c. Depending on the polarisation, it reflects 54% across c and 40% along c, a contrast of 14 points.", "The absorption of a small sphere of it in water has no strong, clear peak between 0.5 and 5 eV, but rises to 34 μm² per μm³ by 5 eV. The sphere's plasmon needs ε₁ near −3.5 and a small ε₂.", "From 2.88 eV to 3.56 eV, ε₁ is negative for one polarisation and positive for another, and that is the widest of several such stretches. But to count as hyperbolic it has to be larger in size than ε₂ in both, and no such range is 0.05 eV wide. Within that stretch it comes nearest at 3.43 eV, where ε is −3.3 + 25i across c and 4.7 + 32i along c.", "The remaining notes are on the crystal's structure and ground state.", "The crystal lies 76 meV per atom above another structure of this formula, one from our own calculations in space group P2/m."]}, "run_times": {"this_property": ["r²SCAN single point with independent-particle optics (2 atoms, 1,764 k-points, 21 empty bands): 4.1 min on 4 vCPUs (AMD EPYC)."]}}